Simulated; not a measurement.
{"formula": "Zr6NbIn5", "space_group": "Cmmm", "property": "relaxed structure and formation energy", "method": {"name": "r²SCAN", "program": "dft", "known_error": "On alloys and other crystals with few anions or none in our tests, it missed measured formation enthalpies by 0.05 eV per atom and volumes by 1.5% on average. Its competing phases and elements may have used any of our builds. Put on one zero, their energies agreed within 0.13 meV per atom in nine of ten, but about one magnetic run in fifty ended in another state."}, "notes": ["A learned potential took the relaxation's first steps, and DFT finished it. No distortion of lower symmetry was looked for, except any that an order of spins or orbitals brings, so the crystal may be unstable against one.", "The hull is built from a list of measured and predicted phases of these elements, in the same method. Most of those were relaxed by a learned potential and then loosely by DFT, which in a few left the potential's cell as it was.", "In our tests the cohesive energies of 22 transition metals missed by 0.4 eV per atom on average, and a compound carries its elements' errors in proportion.", "The states at the Fermi level are averaged over about 0.1 eV.", "A label such as Zr1 counts that element's sites, in the structure's order.", "The formation energy is relative to ω-Zr (lower in r²SCAN than its usual form), bcc Nb and tetragonal In.", "Our list of phases has no other structure of this formula, so none was compared."], "structure": {"cell": {"a": 4.506, "b": 13.87, "c": 8.351}, "sites": [["Zr", "4k", 0, 0, 0.2416], ["Zr", "8n", 0, 0.3343, 0.2417], ["Nb", "2b", 0.5, 0, 0], ["In", "2c", 0.5, 0, 0.5], ["In", "4i", 0, 0.1603, 0], ["In", "4j", 0, 0.1686, 0.5]], "relaxed_in": "r²SCAN", "before_relaxation": {"source": "a calculated one from the Alexandria database", "space_group": "Cmmm", "cell": {"a": 4.469, "b": 13.861, "c": 8.499}, "sites": [["Zr", "4k", 0, 0, 0.2388], ["Zr", "8n", 0, 0.3347, 0.2431], ["Nb", "2b", 0.5, 0, 0], ["In", "2c", 0.5, 0, 0.5], ["In", "4i", 0, 0.1621, 0], ["In", "4j", 0, 0.1681, 0.5]]}}, "values": {"formation_energy_eV_per_atom": -0.346, "energy_above_hull_meV_per_atom": 32, "cohesive_energy_eV_per_atom": 4.73, "band_gap_eV": 0.0, "states_at_fermi_level_per_eV_per_atom": 0.64, "unenhanced_sommerfeld_coefficient_mJ_per_K2_per_mol_of_atoms": 1.5, "density_g_per_cm3": 7.73, "volume_Å3_per_atom": 21.75, "magnetic_order": "none", "dimensions_of_bonding": 3, "is_polar": false, "nearest_neighbours_Å": {"Zr–In": 3.0, "Zr–Nb": 3.02}, "neighbours": {"Zr1": "6 In (2 at 3.00, 2 at 3.12 and 2 at 3.18 Å), 2 Nb at 3.02 Å and 4 Zr at 3.22 Å [cuboctahedron]", "Zr2": "7 In (2 at 3.03, 2 at 3.12 and 3 at 3.15 Å), 1 Nb at 3.06 Å and 4 Zr (2 at 3.22 and 2 at 3.25 Å) [cuboctahedron]", "Nb": "8 Zr (4 at 3.02 and 4 at 3.06 Å) and 4 In at 3.16 Å [cuboctahedron]", "In1": "8 Zr (4 at 3.12 and 4 at 3.15 Å) and 4 In at 3.25 Å [cuboctahedron]", "In2": "8 Zr (2 at 3.00, 4 at 3.03 and 2 at 3.15 Å), 2 Nb at 3.16 Å and 2 In at 3.36 Å [cuboctahedron]", "In3": "8 Zr (4 at 3.12, 2 at 3.15 and 2 at 3.18 Å) and 4 In (2 at 3.19 and 2 at 3.25 Å) [cuboctahedron]"}, "lowest_mixture_of_other_formulas": [{"formula": "ZrIn", "space_group": "P4/mmm", "share_of_atoms": 0.583, "formation_energy_eV_per_atom": -0.434, "structure_is_from": "the Materials Project"}, {"formula": "Zr5In3", "space_group": "I4/mcm", "share_of_atoms": 0.333, "formation_energy_eV_per_atom": -0.375, "structure_is_by_analogy": true}, {"formula": "Nb", "share_of_atoms": 0.083}], "energy_above_that_mixture_meV_per_atom": 32}, "notes_on_the_results": {"notes": ["No lower state came from starting with parallel spins."]}, "run_times": {"relaxation_and_ground_state": ["The learned potential PET-MAD, first guess at the structure, which DFT may not use (12 atoms): 12 s on 4 vCPUs (AMD EPYC).", "r²SCAN single point, 4 runs (12 atoms): from 13 s (144 k-points, light settings) to 26 s (144 k-points, spin-polarised, light settings) on 4 vCPUs (AMD EPYC), summing to 85 s.", "r²SCAN single point (12 atoms, 400 k-points): 12 s on 16 vCPUs (AMD EPYC).", "r²SCAN relaxation (12 atoms, 144 k-points, 6 steps): 11 s on 16 vCPUs (AMD EPYC).", "r²SCAN single point with band energies (12 atoms, 162 k-points, bands at 168 k-points): 13 s on 16 vCPUs (AMD EPYC).", "Together these used 16 vCPU-minutes."]}}